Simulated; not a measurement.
{"formula": "CuMgZn2Se4", "space_group": "I-42m", "property": "phonon spectrum", "method": {"name": "harmonic phonons by finite displacements in r²SCAN", "program": "The DFT code for the forces and phonopy 4.13 for the interpolation, with our own scripts for the force constants and sums", "known_error": "In our tests on crystals that r²SCAN makes metals without moments, the entropy at 298 K was typically 2% from the measured one and at worst 13% too low (13 crystals), the highest optical frequency at Γ, without any longitudinal shift, typically 4% and at worst 14% (14), and the zone's boundary wasn't tested."}, "notes": ["The force constants are from frozen waves at 4 distinct wavevectors, on a superlattice that is at least 11 Å across.", "The electrons are smeared by 0.15 eV, which weakens any anomaly that comes from the Fermi surface.", "The sums over the modes are given whether or not the crystal survives to each temperature, and leave out anharmonicity, thermal expansion and the electrons' part.", "The k-points can move a metal's low modes far: in our tests a denser mesh raised one by half in one metal, and made a large imaginary one real in another.", "An instability that the Fermi surface causes between the calculated wavevectors could be missed, as could a weak one to a uniform strain.", "The Debye temperature is that of a Debye spectrum with the same mean frequency, and can lie far from the usual one, which rests on the sound waves.", "The dispersion's lines are in the reciprocal axes of the conventional cell, and run from Γ up to the wave that doubles the primitive cell. A point with * is interpolated, which is least sure for the lowest branches, and can make a real mode imaginary.", "Wavevectors q are in the reciprocal axes of the conventional cell."], "structure": {"cell": {"a": 5.645, "c": 11.55}, "sites": [["Cu", "2a", 0, 0, 0], ["Mg", "2b", 0, 0, 0.5], ["Zn", "4d", 0, 0.5, 0.25], ["Se", "8i", 0.2371, 0.2371, 0.1273]], "relaxed_in": "r²SCAN", "starting_structure": "a calculated one from the Alexandria database"}, "values": {"has_imaginary_modes": false, "highest_frequency_cm-1": 284, "optical_frequencies_at_gamma_cm-1": [73, 73, 78, 88, 88, 99, 169, 175, 175, 177, 189, 195, 200, 200, 206, 206, 208, 210, 275, 281, 281], "frequencies_at_zone_boundary_cm-1": {"q = (1/2, 1/2, 0)": [46, 51, 52, 56, 57, 62, 79, 94, 134, 144, 155, 158, 192, 195, 196, 196, 200, 201, 203, 211, 212, 274, 280, 281], "q = (1/2, 0, 1/2)": [49, 53, 62, 68, 73, 74, 92, 96, 116, 124, 157, 160, 187, 192, 199, 202, 202, 202, 207, 208, 213, 279, 279, 281], "q = (0, 0, 1)": [50, 50, 64, 64, 71, 71, 72, 79, 102, 122, 179, 179, 181, 183, 197, 197, 203, 203, 208, 209, 215, 270, 284, 284]}, "dispersion_cm-1": {"(ζ, 0, 0)": {"ζ = 0": [0, 0, 0, 73, 73, 78, 88, 88, 99, 169, 175, 175, 177, 189, 195, 200, 200, 206, 206, 208, 210, 275, 281, 281], "ζ = 1/4*": [33, 34, 55, 65, 75, 80, 81, 91, 100, 157, 157, 177, 188, 189, 191, 201, 202, 205, 206, 209, 210, 277, 280, 281], "ζ = 1/2*": [49, 56, 59, 62, 80, 86, 86, 92, 109, 138, 140, 174, 180, 193, 200, 200, 202, 203, 207, 210, 210, 279, 279, 281], "ζ = 3/4*": [53, 54, 62, 66, 70, 73, 79, 85, 115, 125, 153, 178, 179, 193, 199, 199, 202, 207, 207, 208, 214, 274, 282, 283], "ζ = 1": [50, 50, 64, 64, 71, 71, 72, 79, 102, 122, 179, 179, 181, 183, 197, 197, 203, 203, 208, 209, 215, 270, 284, 284]}, "(ζ, ζ, 0)": {"ζ = 0": [0, 0, 0, 73, 73, 78, 88, 88, 99, 169, 175, 175, 177, 189, 195, 200, 200, 206, 206, 208, 210, 275, 281, 281], "ζ = 1/8*": [17, 25, 42, 70, 73, 79, 82, 90, 100, 163, 163, 178, 187, 187, 192, 200, 202, 204, 207, 209, 210, 276, 281, 281], "ζ = 1/4*": [31, 48, 61, 67, 70, 77, 83, 89, 98, 156, 156, 172, 189, 191, 193, 199, 202, 203, 207, 207, 211, 277, 280, 281], "ζ = 3/8*": [42, 53, 59, 63, 65, 66, 69, 98, 115, 152, 156, 161, 190, 195, 195, 198, 201, 202, 203, 209, 212, 275, 280, 281], "ζ = 1/2": [46, 51, 52, 56, 57, 62, 79, 94, 134, 144, 155, 158, 192, 195, 196, 196, 200, 201, 203, 211, 212, 274, 280, 281]}, "(0, 0, ζ)": {"ζ = 0": [0, 0, 0, 73, 73, 78, 88, 88, 99, 169, 175, 175, 177, 189, 195, 200, 200, 206, 206, 208, 210, 275, 281, 281], "ζ = 1/4*": [16, 16, 28, 73, 73, 77, 86, 86, 96, 169, 176, 176, 178, 180, 199, 199, 201, 205, 205, 208, 211, 274, 282, 282], "ζ = 1/2*": [31, 31, 56, 70, 70, 75, 80, 80, 90, 157, 177, 177, 178, 179, 198, 198, 204, 204, 206, 208, 213, 273, 283, 283], "ζ = 3/4*": [44, 44, 67, 67, 73, 74, 74, 79, 87, 138, 179, 179, 180, 181, 197, 197, 204, 204, 208, 208, 215, 271, 283, 283], "ζ = 1": [50, 50, 64, 64, 71, 71, 72, 79, 102, 122, 179, 179, 181, 183, 197, 197, 203, 203, 208, 209, 215, 270, 284, 284]}}, "density_of_states": {"bin_width_cm-1": 20, "percent_of_modes": [0, 2, 9, 16, 8, 2, 3, 7, 4, 16, 22, 0, 0, 6, 7]}, "mean_frequency_cm-1": 156, "mean_frequency_by_element_cm-1": {"Cu": 137, "Mg": 242, "Zn": 140, "Se": 147}, "debye_temperature_of_the_mean_frequency_K": 300, "widest_gap_cm-1": 55, "branch_groups": [{"branches": 21, "range_cm-1": [0, 215], "kinetic_energy_percent": {"Se": 54, "Zn": 29, "Cu": 14}}, {"branches": 3, "range_cm-1": [270, 284], "kinetic_energy_percent": {"Mg": 80, "Se": 20}}], "zero_point_energy_meV_per_atom": 29.1, "vibrational_free_energy_meV_per_atom": {"50 K": 28, "100 K": 23, "200 K": 2, "298 K": -31, "600 K": -174, "1000 K": -423}, "vibrational_entropy_J_per_K_mol_atoms": {"50 K": 5.0, "100 K": 13.6, "200 K": 27.2, "298 K": 36.4, "600 K": 53.3, "1000 K": 65.9}, "isochoric_heat_capacity_J_per_K_mol_atoms": {"50 K": 8.4, "100 K": 16.4, "200 K": 22.1, "298 K": 23.6, "600 K": 24.6, "1000 K": 24.8}, "isochoric_specific_heat_at_298_K_J_per_g_K": 0.353, "mean_on_site_force_constant_N_per_m": {"Cu": 85, "Mg": 92, "Zn": 91, "Se": 122}, "rms_displacement_along_one_axis_at_298_K_Å": {"Cu": 0.123, "Mg": 0.126, "Zn": 0.123, "Se": 0.11}, "rms_displacement_along_one_axis_at_0_K_Å": {"Cu": 0.051, "Mg": 0.062, "Zn": 0.05, "Se": 0.045}, "rms_displacement_by_axis_at_298_K_Å": {"Cu": {"c": 0.113, "perpendicular to c": 0.128}, "Mg": {"c": 0.124, "perpendicular to c": 0.127}, "Zn": {"c": 0.123, "perpendicular to c": 0.123}, "Se": {"c": 0.109, "perpendicular to c": 0.111}}}, "ground_state": {"method": "r²SCAN", "program": "dft", "energy_above_hull_meV_per_atom": 76, "magnetic_order": "none"}, "notes_on_the_results": {"notes": ["The zone's boundary is listed only where a wave doubles the cell. The softest mode there has 51% of its kinetic energy on Se and 49% on Zn, and moves the atoms mostly perpendicular to c. Zn moves furthest."]}, "run_times": {"this_property": ["r²SCAN single point (8 atoms, 600 k-points): 59 s on 4 vCPUs (Intel Xeon).", "r²SCAN single point, 34 runs: from 15 s (8 atoms, 600 k-points) to 1.8 min (16 atoms, 300 k-points) on 16 vCPUs, summing to 35 min.", "phonopy, phonon spectrum and thermal properties from given force constants (8 atoms): 1 s on 4 vCPUs (AMD EPYC).", "phonopy, phonon density of states from given force constants (8 atoms): 2 s on 4 vCPUs (AMD EPYC).", "phonopy, phonon dispersion from given force constants (8 atoms): 2 s on 4 vCPUs (AMD EPYC).", "Together these used 9.5 vCPU-hours."]}}